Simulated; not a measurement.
{"formula": "Cs3Nb2AsSe11", "space_group": "Cc", "property": "relaxed structure and ground state", "method": {"name": "PBEsol", "program": "VASP 6.6.1", "in_general": "The crystal is relaxed with density functional theory in VASP, a plane-wave PAW code, using PBEsol, a GGA functional, with spin. DFT starts from a learned potential's guess (PET-MAD or PET-OMat) where that lies near the starting structure, and from the starting structure too where the guess goes far. A few collinear magnetic orders are tried wherever a moment survives, and the relaxation keeps the starting symmetry unless such an order lowers it. All this is at 0 K, for perfectly ordered crystals, without zero-point energy, spin–orbit coupling, a Hubbard U or long-range dispersion forces. VASP gives the energies, forces and stresses, and our own optimiser moves the atoms and the cell, with the stress corrected for the finite cutoff."}, "values": {"volume_Å3_per_atom": 30.8, "density_g_per_cm3": 4.85, "formation_energy_eV_per_atom": -0.758, "band_gap_eV": 1.09, "least_direct_gap_eV": 1.22, "magnetic_order": "none"}, "structure": {"cell": {"a": 15.042, "b": 13.908, "c": 10.083, "beta": 96.86}, "sites": [["Cs", "4a", 0, 0.0721, 0], ["Cs", "4a", 0.1045, 0.4209, 0.7669], ["Cs", "4a", 0.2519, 0.0698, 0.6621], ["Nb", "4a", 0.1951, 0.2349, 0.2752], ["Nb", "4a", 0.3759, 0.3084, 0.0864], ["As", "4a", 0.4618, 0.1777, 0.8201], ["Se", "4a", 0.0271, 0.1614, 0.6639], ["Se", "4a", 0.0824, 0.312, 0.0943], ["Se", "4a", 0.1084, 0.3354, 0.4374], ["Se", "4a", 0.13, 0.0884, 0.3305], ["Se", "4a", 0.2041, 0.2182, 0.0187], ["Se", "4a", 0.2892, 0.4665, 0.033], ["Se", "4a", 0.296, 0.4068, 0.2551], ["Se", "4a", 0.3179, 0.2629, 0.475], ["Se", "4a", 0.3637, 0.179, 0.2858], ["Se", "4a", 0.3815, 0.1244, 0.0097], ["Se", "4a", 0.3958, 0.3332, 0.8332]], "relaxed_in": "PBEsol", "starting_structure": "a measured one from the Crystallography Open Database", "before_relaxation": {"space_group": "Cc", "cell": {"a": 15.254, "b": 13.748, "c": 10.187, "beta": 98.37}, "sites": [["Cs", "4a", 0, 0.0683, 0], ["Cs", "4a", 0.1088, 0.4239, 0.7581], ["Cs", "4a", 0.2521, 0.0761, 0.6726], ["Nb", "4a", 0.1986, 0.2302, 0.2736], ["Nb", "4a", 0.3805, 0.2973, 0.0875], ["As", "4a", 0.4662, 0.1649, 0.8272], ["Se", "4a", 0.0277, 0.1669, 0.6697], ["Se", "4a", 0.0895, 0.3078, 0.084], ["Se", "4a", 0.1156, 0.336, 0.4323], ["Se", "4a", 0.1316, 0.0873, 0.3293], ["Se", "4a", 0.2045, 0.2109, 0.0186], ["Se", "4a", 0.2949, 0.4583, 0.0279], ["Se", "4a", 0.3017, 0.4036, 0.2461], ["Se", "4a", 0.3247, 0.2558, 0.4738], ["Se", "4a", 0.3655, 0.17, 0.2918], ["Se", "4a", 0.3957, 0.1104, 0.0126], ["Se", "4a", 0.3973, 0.3198, 0.8341]]}}, "measured": ["Measured at an unlisted temperature: a = 15.254 Å, b = 13.748 Å, c = 10.187 Å and β = 98.37° (Do and Kanatzidis, Journal of Alloys and Compounds 381, 41, 2004; COD 1536475). The relaxed volume is 0.9% smaller. In the measured cell, the relaxed fractional coordinates put every atom within 0.25 Å of its measured place. One Cs atom's nearest As in the measured crystal lies at 4.08 Å, and in the relaxed one those two lie 4.23 Å apart. One Se atom's nearest Se in the measured crystal lies at 2.37 Å, and in the relaxed one those two lie 2.44 Å apart. Either the calculation or the measurement may be at fault, since published coordinates are often much less sure than the cell."], "notes_on_the_results": {"notes": ["Relaxed Cs₃Nb₂AsSe₁₁: space group Cc, 34 atoms in the primitive cell, 30.80 Å³ per atom, 4.85 g/cm³", "Neighbours: Cs1 has 11 Se at 3.54 to 4.09 Å [1 more Se at 4.45 Å]. Cs2 has 12 Se at 3.54 to 4.52 Å and 1 As at 4.23 Å [1 more As at 4.95 Å]. Cs3 has 9 Se at 3.44 to 4.29 Å and 1 As at 3.68 Å [2 more Se at 4.49 to 4.59 Å]. Nb1 has 7 Se at 2.36 to 2.85 Å [distorted NbSe₇ pentagonal bipyramid]. Nb2 has 7 Se at 2.35 to 2.88 Å. As has 3 Se (1 at 2.38, 1 at 2.39 and 1 at 2.49 Å) and 2 Cs at 3.68 and 4.23 Å. Se1 and Se4 have 1 Nb at 2.35 to 2.36 Å and 4 Cs at 3.44 to 3.90 Å. Se2 has 1 Se at 2.44 Å, 1 Nb at 2.57 Å (Se–Se–Nb 63°) and 3 Cs (1 at 3.65, 1 at 3.68 and 1 at 4.10 Å). Se3 has 1 As at 2.38 Å, 1 Nb at 2.62 Å (As–Se–Nb 99°) and 2 Cs at 3.54 and 3.80 Å. Se5 has 2 Se at 2.44 and 2.98 Å, 2 Nb at 2.62 and 2.88 Å and 4 Cs at 3.67 to 4.29 Å. Se6 has 1 Se at 2.38 Å, 1 Nb at 2.58 Å (Se–Se–Nb 63°) and 3 Cs (1 at 3.55, 1 at 3.68 and 1 at 4.16 Å). Se7 and Se9 have 2 Se (1 at 2.38 to 2.41 and 1 at 2.93 to 2.98 Å), 2 Nb at 2.59 to 2.85 Å and 2 Cs at 3.71 to 3.98 Å. Se8 has 2 Se at 2.41 and 2.98 Å, 1 Nb at 2.59 Å and 2 Cs at 3.49 and 3.56 Å. Se10 has 1 As at 2.49 Å, 1 Nb at 2.68 Å, 2 Se at 2.93 and 2.98 Å and 3 Cs (1 at 3.76, 1 at 3.88 and 1 at 4.04 Å). Se11 has 1 As at 2.39 Å, 1 Nb at 2.63 Å (As–Se–Nb 92°) and 4 Cs at 3.96 to 4.52 Å. The shortest Nb–Nb distance is 3.65 Å.", "Formation energy: −0.758 eV per atom, from bcc Cs (space group Im-3m), bcc Nb (space group Im-3m), grey As (space group R-3m) and trigonal Se (space group P3_121).", "Magnetism: no moments survive from a start with parallel spins.", "Band gap (PBEsol): 1.09 eV, indirect, from Γ to a point near k = (0.97, 0, −0.45). The least direct gap is 1.22 eV, at a point near k = (0.86, 0.03, −0.46). Here k is in the reciprocal axes of the conventional cell."]}, "run_times": {"this_calculation": ["The learned potential PET-MAD, first guess at the structure, which DFT may not use (34 atoms): 17 s on 4 vCPUs (AMD EPYC).", "VASP, PBEsol single point, 2 runs (34 atoms): 3.2 min (9 k-points, spin-polarised, light settings) and 4.6 min (24 k-points) on 32 vCPUs.", "The learned potential PET-OMat, finite-difference Hessian to precondition DFT's relaxation (34 atoms): 18 s on 4 vCPUs (AMD EPYC).", "VASP, PBEsol relaxation (34 atoms, 9 k-points, 7 steps): 11 min on 32 vCPUs (AMD EPYC).", "VASP, PBEsol single point with band energies (34 atoms, 12 k-points, bands at 96 k-points): 20 min on 32 vCPUs (Intel Xeon).", "Together these used 20 vCPU-hours."]}}